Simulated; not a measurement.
{"formula": "Ag2InAlSe4", "space_group": "I-4", "property": "surface energy and band edges", "of": {"face": "(1 0 2)", "terminations": ["Se, with Ag2InAlSe2 at 0.12 Å beneath it as cut", "Se, with Ag2InAlSe2 at 0.15 Å beneath it as cut"]}, "method": {"name": "r²SCAN+rVV10 on a slab, with HSE06 for the band edges that are marked so", "program": "dft", "known_error": "In our tests on ten faces, ionisation energies were on average 0.4 eV off in HSE06 and 0.8 in r²SCAN, and up to 1.1 and 1.7 too low (MgO), and seven faces' affinities 0.3 and 0.4 eV off on average, and up to 0.9 and 1.2; the surface energy is untested."}, "notes": ["The band edges are the crystal's own, and leave out the face's states in the gap, which either side may hold.", "The cut breaks 4.0 Ag–Se (2.63 to 2.65 Å), 2.0 Al–Se (2.39 Å) and 2.0 In–Se (2.59 Å) bonds per nm², for the two new faces together.", "The slab's two sides differ, so its energy and stress are their means, and any pair of numbers is in the order of the terminations.", "The slab is bare and stoichiometric. A learned potential (PET-OMat) chose its cut and starting positions, from which r²SCAN+rVV10 relaxed it, with its middle held. A reconstruction may have been missed.", "The remaining notes are on the crystal's structure and ground state.", "r²SCAN+rVV10 puts Cu's and Ag's filled d levels too high, so such a compound's gap is typically 0.6 to 1.1 eV too narrow, and can close."], "values": {"mean_surface_energy_J_per_m2": 0.55, "ionisation_energy_eV": [5.87, 5.86], "electron_affinity_eV": [4.83, 4.83], "ionisation_energy_hse06_eV": [6.23, 6.22], "electron_affinity_hse06_eV": [4.62, 4.62], "filled_surface_states_above_valence_top_eV": 0.27, "mean_tensile_surface_stress_averaged_over_directions_N_per_m": 0.4, "outer_atoms_move_out_from_slab_middle_A": [{"Se": 0.2}, {"Se": 0.45}]}, "structure": {"cell": {"a": 6.051, "c": 11.316}, "sites": [["Ag", "2a", 0, 0, 0], ["Ag", "2c", 0, 0.5, 0.25], ["In", "2b", 0, 0, 0.5], ["Al", "2d", 0, 0.5, 0.75], ["Se", "8g", 0.2292, 0.2652, 0.632]], "relaxed_in": "r²SCAN+rVV10", "starting_structure": "a calculated one from the Materials Project", "slab": {"atoms": 64, "thickness_A": 16.5, "surface_cell": {"a": 6.05, "b": 16.57, "gamma": 90.0}}}, "ground_state": {"method": "r²SCAN+rVV10", "program": "dft", "energy_above_hull_meV_per_atom": 1, "magnetic_order": "none"}, "run_times": {"this_property": ["The learned potential PET-OMat, first guess at the structure, which DFT may not use (8 atoms): 8 s on 4 vCPUs (AMD EPYC).", "The learned potential PET-OMat, screening and relaxations of candidate slabs, 3 runs (at most 128 atoms): from 76 s (1 face) to 6.0 min (14 faces) on 16 vCPUs, summing to 9.1 min.", "r²SCAN+rVV10 single point, 17 runs: from 11 s (16 atoms, 48 k-points) to 11 min (128 atoms, 18 k-points, cell with vacuum) on 16 vCPUs (AMD EPYC), summing to 24 min.", "r²SCAN+rVV10 single point, 6 runs: from 11 s (8 atoms, 54 k-points) to 33 s (24 atoms, 4 k-points, cell with vacuum) on 4 vCPUs (AMD EPYC), summing to 2.3 min.", "r²SCAN+rVV10 relaxation in a fixed cell, 8 runs (cell with vacuum): from 26 s (24 atoms, 9 k-points, 5 steps) to 71 s (64 atoms, 3 k-points, 6 steps) on 16 vCPUs (AMD EPYC), summing to 5.4 min.", "r²SCAN+rVV10 single point with band energies, 4 runs (cell with vacuum): from 42 s (32 atoms, 12 k-points, bands at 20 k-points) to 3.1 min (64 atoms, 8 k-points, bands at 17 k-points) on 16 vCPUs (AMD EPYC), summing to 5.7 min.", "r²SCAN+rVV10 single point with band energies, 2 runs (8 atoms, bands at 1 k-point): 7 s (32 k-points) and 10 s (75 k-points) on 4 vCPUs (AMD EPYC).", "HSE06 single point with band energies (8 atoms, 75 k-points, bands at 2 k-points): 34 s on 16 vCPUs (AMD EPYC).", "HSE06 single point, 4 runs (cell with vacuum): from 5.8 min (24 atoms, 4 k-points) to 7.1 min (40 atoms, 2 k-points) on 16 vCPUs (AMD EPYC), summing to 25 min.", "Together these used 19 vCPU-hours.", "These runs were for 5 cuts of its faces together."]}}